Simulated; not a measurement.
{"formula": "La6Co2Pd", "space_group": "P-31m", "property": "plasma frequency and Fermi velocity", "method": {"name": "r²SCAN+rVV10", "program": "The DFT code and BoltzTraP2 26.3.1", "known_error": "In our tests on 28 metals, its plasma frequencies missed the measured ones by 13% in the median and were mostly too high, most of all in the magnets Fe and FeSn, at 1.7 and 2.6 times the measured."}, "notes": ["BoltzTraP2 interpolated the bands from 252 irreducible k-points. The sums over the Fermi surface are at 300 K, without spin–orbit coupling. The plasma frequency is Drude's, unscreened. All electrons are taken to have one mean free path λ, which isn't calculated. Correlations that make electrons heavier are left out.", "The remaining notes are on the crystal's structure and ground state.", "r²SCAN puts the magnetic metals Cr, Fe and Co too low in energy beside many of their compounds, so one that has been made can seem unstable, most of all where that element is among its competing phases."], "structure": {"cell": {"a": 7.038, "c": 6.685}, "sites": [["La", "6k", 0.3535, 0, 0.2289], ["Co", "2c", "1/3", "2/3", 0], ["Pd", "1a", 0, 0, 0]], "relaxed_in": "r²SCAN+rVV10", "starting_structure": "a calculated one from the Alexandria database"}, "values": {"plasma_frequency_eV": 2.94, "rms_fermi_velocity_1e5_m_per_s": 3.24, "resistivity_times_mean_free_path_1e-16_ohm_m2": 19.8, "lowest_plasma_frequency_eV": 2.81, "highest_plasma_frequency_eV": 3.2, "resistivity_times_mean_free_path_along_best_axis_1e-16_ohm_m2": 16.7, "resistivity_times_mean_free_path_along_worst_axis_1e-16_ohm_m2": 21.9}, "ground_state": {"method": "r²SCAN+rVV10", "program": "dft", "energy_above_hull_meV_per_atom": 132, "magnetic_order": "none"}, "notes_on_the_results": {"notes": ["The plasma frequency is 2.81 eV in the ab plane and 3.20 along c, with a root mean square of 2.94. On their own k-mesh, these sums have 1.01 states per eV and atom at the Fermi level.", "The resistivity times λ is 21.9 × 10⁻¹⁶ Ω m² in the ab plane and 16.7 along c, with a harmonic mean of 19.8."]}, "run_times": {"this_property": ["r²SCAN+rVV10 single point with band energies, 5 runs (9 atoms, 192 k-points): from 9 s (bands at 44 k-points) to 24 s (bands at 320 k-points) on 16 vCPUs (AMD EPYC), summing to 88 s.", "BoltzTraP2, band interpolation and Boltzmann transport, 3 runs (9 atoms, 8 bands): from 3 s (44 irreducible k-points) to 3 s (252 irreducible k-points) on 4 vCPUs (Intel Xeon), summing to 9 s.", "Together these used 24 vCPU-minutes."]}}